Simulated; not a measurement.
{"formula": "Ta3AlC", "space_group": "Cmcm", "property": "electric field gradients and quadrupole couplings", "method": {"name": "r²SCAN", "program": "dft", "known_error": "In our tests on 74 crystals, 83 quadrupole couplings of various elements lay typically 10% from the measured ones, and within 25% four times in five, though small ones can be far off."}, "notes": ["The gradients are for atoms at rest. Vzz is the tensor's principal value of largest size. A coupling is the size of eQVzz/h, for the isotope's tabulated quadrupole moment Q (Stone, IAEA, INDC(NDS)-0833, 2021). A site's number counts its element's sites in the structure's order.", "Spin–orbit coupling is left out, which can move the gradients at and beside Ta. In our tests it moved some heavy elements' by next to nothing, and Bi's in Bi₂Se₃ by over half."], "caution": "Some of these results are doubtful; see the notes after them.", "structure": {"cell": {"a": 3.166, "b": 10.97, "c": 8.508}, "sites": [["Ta", "4c", 0, 0.0437, 0.25], ["Ta", "8f", 0, 0.3668, 0.0439], ["Al", "4c", 0, 0.744, 0.25], ["C", "4a", 0, 0, 0]], "relaxed_in": "r²SCAN", "starting_structure": "a calculated one from the Alexandria database"}, "values": {"sites": {"Ta1": {"Vzz_1e21_V_per_m2": -31.8, "asymmetry": 0.99, "isotope": "181Ta", "quadrupole_coupling_size_MHz": 2440, "highest_NQR_line_MHz": 468}, "Ta2": {"Vzz_1e21_V_per_m2": 18.6, "asymmetry": 0.01, "isotope": "181Ta", "quadrupole_coupling_size_MHz": 1428, "highest_NQR_line_MHz": 306}, "Al": {"Vzz_1e21_V_per_m2": 1.8, "asymmetry": 0.89, "Vzz_axis": "along a", "isotope": "27Al", "quadrupole_coupling_size_MHz": 6.37, "highest_NQR_line_MHz": 1.71}, "C": {"Vzz_1e21_V_per_m2": -0.4, "asymmetry": 0.51}}}, "ground_state": {"method": "r²SCAN", "program": "dft", "energy_above_hull_meV_per_atom": 34, "magnetic_order": "none"}, "notes_on_the_results": {"notes": ["By Löwdin's projections, Al's p orbital along the axis of Vzz holds 0.77 electrons, and the two across it 0.91 each on average. These counts move charge from anions to cations, so they compare only between sites with like neighbours, and to about 0.03 electron. In our tests an imbalance of under 0.2 electron followed the gradient poorly.", "At Ta1, Ta2 and C, a coarser mesh of k-points may change the gradient by up to a quarter, or by 0.04 × 10²¹ V/m² where it is small.", "Where the asymmetry is near 1, Vzz's sign and axis say little."]}, "run_times": {"this_property": ["r²SCAN single point with electric field gradients, 2 runs (10 atoms): 6 s (1,280 k-points) and 15 s (2,880 k-points) on 16 vCPUs (AMD EPYC).", "r²SCAN single point (10 atoms, 648 k-points): 14 s on 4 vCPUs (AMD EPYC).", "Together these used 6.5 vCPU-minutes."]}}